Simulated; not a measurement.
{"film": "porous organosilicate glass (SiCOH) with two methyl groups to three Si", "gas": "Cl₂", "method": "Plane-wave PAW DFT in VASP 6.6.1, at Γ, in fixed periodic cells with one neutral molecule or atom of the gas. The learned potential PET-MAD-S 1.6, with D3, proposed the sites and paths, and chose the optimiser's steps. Any structure here was then relaxed on r²SCAN+rVV10's own forces, with a cutoff of 400 eV and VASP's standard PAW datasets for most non-metals. Those settings also gave the vibrations, and leave multiple bonds such as N₂'s about 1% too long. Energies are single points at those structures, with more accurate datasets and a cutoff of 600 eV, in r²SCAN+rVV10, rev-vdW-DF2, PBE0-D3(BJ) and r²SCAN. The last lacks long-range dispersion, and any of them may prefer another site or path than the first's. Spin is assumed to be absent. Energies have no zero-point or thermal term, unless they say so.", "cells": "The film is modelled by 5 periodic cells, with no surface, which were chosen from 12 for a low energy and a wide gap. Each was built from chosen groups, with no dangling bond, by Wooten, Winer and Weaire's bond switching on our own rough springs, at a chosen 1.12 g/cm³ and around a pore about 1 nm wide, so its chemistry is assumed, and a deposited film has more defects. The learned potential PET-MAD-S 1.6 then relaxed each, with or without a brief anneal, and kept whichever of 50 or more local disturbances lowered it, and r²SCAN+rVV10 relaxed it to zero stress. This case tried 5 of them, with their atoms relaxed again in VASP.", "check_against_measurements": "This case has no verdict of its own. r²SCAN+rVV10's medians, with zero-point energy, were compared with measurements by marks that were set beforehand. For He, Ne, H₂, O₂, Ar and N₂ in plain, melt-quenched amorphous SiO₂ they're 0.07 eV from silica glass's heats of solution on average, and five bind too strongly. That passes the mark of 0.1 eV, but is 64% of their mean size, so it shows little more than that they're small. SiO₂ of ordinary density that was built by bond switching does the same.", "known_errors": "These are in r²SCAN+rVV10, with percentages of the values' mean size. A case's cells scatter by 0.12 eV (33%) on average, as a standard deviation, so a median of five is itself rough. In cells of 22 films, nearly all of light elements, eight k-points, relaxing at the final settings, or single points in a second code (our DFT code) each moved the value by at most 0.006 eV (under 2%) on average, as did eight copies of the cell with one molecule, in the learned potential. A harder search from another seed found a site more than 0.05 eV lower in 1 of 30 cells, by 0.38 eV (57% of that one).", "film_alone": {"atoms_in_a_cell": {"Si": 27, "C": 18, "O": 45, "H": 54}, "density_g_per_cm3": 1.32, "median_gap_at_Γ_eV": {"r²SCAN+rVV10": 6.24, "rev-vdW-DF2": 5.26, "PBE0-D3(BJ)": 7.77, "r²SCAN": 6.38}}, "definitions": "A cell's energy of solution is that of moving one molecule or atom from the vacuum to the lowest site found in that cell, and is negative where it binds. The gas has to stay whole, with no new covalent bond, though it may bind to a metal's ion, and H₂O, NH₃, HF and H₂ to any cation. The potential relaxed it from dozens of starts in each cell, and r²SCAN+rVV10 from the lowest few of those. A real film also has rare sites that cells so small lack, which could hold the first of a gas more tightly. The gas's vibrations are harmonic, with the film held. One whose force constant is negative or under 0.05 eV/Å² is listed as soft, and is raised to that wherever it's used. The film's strain energy is that of its atoms as they stand, with the gas taken away, minus the relaxed film's. Two of the film's atoms count as bonded up to 0.33 Å beyond their covalent radii's sum, but not a metal to a metal, Si or Ge, nor two cations that only share an edge. A bond is listed as broken or made only if their distance also changes by more than 0.5 Å.", "cells_with_a_value": 5, "doubts": ["Some of these results are doubtful; see the notes after them."], "free_gas_in_r²SCAN+rVV10": {"bonds_Å": [1.98], "wavenumbers_per_cm": [560]}, "median_energy_of_solution_eV": {"r²SCAN+rVV10": -0.46, "rev-vdW-DF2": -0.45, "PBE0-D3(BJ)": -0.42, "r²SCAN": -0.2}, "methods_with_dispersion_agree": {"on_the_sign": true, "spread_eV": 0.04, "as_a_percent_of_r²SCAN+rVV10's": 9}, "r²SCAN+rVV10's_median_with_the_gas's_zero-point_energy_eV": -0.44, "by_cell": {"cell 1": {"energy_above_the_free_gas_eV": {"r²SCAN+rVV10": -0.43, "rev-vdW-DF2": -0.42, "PBE0-D3(BJ)": -0.41, "r²SCAN": -0.19}, "r²SCAN+rVV10": {"zero-point_energy_above_the_free_gas's_eV": 0.02, "gas's_wavenumbers_per_cm": [30, 50, 50, 80, 90, 520], "gas's_bonds_Å": [1.998], "nearest_contacts_Å": "Cl···O 2.86, Cl···H 2.90, Cl···H 2.94, Cl···H 2.96, Cl···H 2.96, Cl···H 3.11", "gas's_Bader_charge": -0.02, "from_its_centre_to_the_untouched_film's_nearest_atom_Å": 2.83, "film's_largest_move_Å": "H 1.06", "film's_strain_energy_eV": 0.03, "film's_bonds_changed": "none", "gas's_atoms_from_its_centre_Å": "Cl 0.98 -0.16 0.09; Cl -0.98 0.16 -0.09", "film's_atoms_within_4_Å_of_that_centre": "H -0.73 0.98 -2.90; H 2.79 2.11 0.02; H -2.18 1.60 2.40; H -2.74 -1.04 2.18; H 2.09 -0.59 3.05; H 2.69 -1.24 -2.32; O 3.79 -0.45 0.50; H 2.43 1.13 2.80; H 0.88 1.09 -3.61; H -3.60 1.12 0.92; C -0.13 1.52 -3.63; H -3.84 0.58 -0.75"}}, "cell 2": {"energy_above_the_free_gas_eV": {"r²SCAN+rVV10": -0.49, "rev-vdW-DF2": -0.47, "PBE0-D3(BJ)": -0.47, "r²SCAN": -0.2}, "r²SCAN+rVV10": {"zero-point_energy_above_the_free_gas's_eV": 0.02, "gas's_wavenumbers_per_cm": [40, 40, 50, 70, 80, 540], "gas's_bonds_Å": [1.985], "nearest_contacts_Å": "Cl···H 2.79, Cl···H 2.98, Cl···H 3.07, Cl···H 3.18, Cl···H 3.22, Cl···H 3.24", "gas's_Bader_charge": -0.01, "from_its_centre_to_the_untouched_film's_nearest_atom_Å": 3.2, "film's_largest_move_Å": "H 0.20", "film's_strain_energy_eV": 0.01, "film's_bonds_changed": "none", "gas's_atoms_from_its_centre_Å": "Cl 0.46 -0.62 0.63; Cl -0.46 0.62 -0.63", "film's_atoms_within_4_Å_of_that_centre": "H -0.57 -2.20 -2.17; H 1.65 2.19 -2.02; O 0.73 2.66 2.04; O 2.70 2.10 0.37; H -3.00 -0.05 1.76; O 2.17 -0.85 -2.60; H -2.36 -1.67 2.04; H -2.06 2.90 0.66; H 2.15 -1.94 2.40; H -2.53 -0.11 -3.01; C 0.02 -2.65 -2.97; Si 1.93 3.30 1.14; H 0.43 3.92 -0.66"}}, "cell 3": {"energy_above_the_free_gas_eV": {"r²SCAN+rVV10": -0.43, "rev-vdW-DF2": -0.42, "PBE0-D3(BJ)": -0.42, "r²SCAN": -0.21}, "r²SCAN+rVV10": {"zero-point_energy_above_the_free_gas's_eV": 0.02, "gas's_wavenumbers_per_cm": [30, 40, 40, 80, 100, 530], "gas's_bonds_Å": [1.995], "nearest_contacts_Å": "Cl···O 2.80, Cl···H 2.92, Cl···H 3.13, Cl···H 3.22, Cl···H 3.24, Cl···H 3.38", "gas's_Bader_charge": -0.02, "from_its_centre_to_the_untouched_film's_nearest_atom_Å": 2.94, "film's_largest_move_Å": "H 0.27", "film's_strain_energy_eV": 0.02, "film's_bonds_changed": "none", "gas's_atoms_from_its_centre_Å": "Cl -0.99 0.02 -0.15; Cl 0.99 -0.02 0.15", "film's_atoms_within_4_Å_of_that_centre": "H 0.41 -2.61 1.38; H -0.02 -2.83 -1.29; H 1.53 -3.15 -0.50; H -0.31 -2.10 2.91; C 0.98 -3.24 -1.44; H 0.53 2.55 -2.60; C -0.17 -2.96 2.24; H 1.50 -2.62 -2.18; H -2.23 0.43 -3.00; O 3.76 -0.06 0.51; H 2.55 2.90 0.81; H -1.15 -3.28 1.88"}}, "cell 4": {"energy_above_the_free_gas_eV": {"r²SCAN+rVV10": -0.46, "rev-vdW-DF2": -0.45, "PBE0-D3(BJ)": -0.42, "r²SCAN": -0.22}, "r²SCAN+rVV10": {"zero-point_energy_above_the_free_gas's_eV": 0.02, "gas's_wavenumbers_per_cm": [30, 40, 60, 90, 100, 510], "gas's_bonds_Å": [2.001], "nearest_contacts_Å": "Cl···O 2.69, Cl···H 2.78, Cl···H 3.08, Cl···H 3.08, Cl···H 3.15, Cl···H 3.18", "gas's_Bader_charge": -0.04, "from_its_centre_to_the_untouched_film's_nearest_atom_Å": 3.02, "film's_largest_move_Å": "H 0.16", "film's_strain_energy_eV": 0.02, "film's_bonds_changed": "none", "gas's_atoms_from_its_centre_Å": "Cl 0.43 0.90 -0.10; Cl -0.43 -0.90 0.10", "film's_atoms_within_4_Å_of_that_centre": "H -1.00 0.74 -2.90; H -2.37 2.11 0.31; H 1.99 -2.61 -0.71; H 0.56 1.51 -3.22; H -1.97 -2.88 -1.11; O 1.24 3.40 -0.67; C -0.50 1.51 -3.50; H -3.69 -0.89 -0.83; H -0.78 3.57 1.51"}}, "cell 5": {"energy_above_the_free_gas_eV": {"r²SCAN+rVV10": -0.49, "rev-vdW-DF2": -0.47, "PBE0-D3(BJ)": -0.46, "r²SCAN": -0.18}, "r²SCAN+rVV10": {"zero-point_energy_above_the_free_gas's_eV": 0.02, "gas's_wavenumbers_per_cm": [20, 40, 60, 80, 80, 540], "gas's_bonds_Å": [1.991], "nearest_contacts_Å": "Cl···H 2.86, Cl···H 2.96, Cl···H 2.97, Cl···H 3.04, Cl···H 3.04, Cl···O 3.23", "gas's_Bader_charge": 0.0, "from_its_centre_to_the_untouched_film's_nearest_atom_Å": 2.5, "film's_largest_move_Å": "H 0.46", "film's_strain_energy_eV": 0.02, "film's_bonds_changed": "none", "gas's_atoms_from_its_centre_Å": "Cl 0.18 -0.86 -0.47; Cl -0.18 0.86 0.47", "film's_atoms_within_4_Å_of_that_centre": "H 2.41 0.13 1.43; H 0.43 1.53 -2.35; H -2.08 0.05 -2.30; H 2.05 -1.46 2.10; H 1.63 2.61 -1.66; H -2.71 2.24 -0.22; C 2.66 -0.56 2.25; C 0.84 2.54 -2.42; H -1.70 1.65 -2.96; H -0.80 -2.21 2.98; H 0.05 3.25 -2.16; C -2.22 0.71 -3.15; H -1.26 2.28 2.94"}}}, "notes_on_the_results": {"doubts": ["The gas broke up or bonded to the film in 117 of the learned potential's 890 relaxations to a site. Those runs are left out. Many starts force it into tight places, so that share isn't a likelihood. Such a reaction could hold it more tightly, or carry it through in another form."]}, "run_times": ["r²SCAN+rVV10 relaxation and vibrations of the free gas, in VASP (2 atoms): 328 s on 16 vCPUs (AMD EPYC).", "single points in r²SCAN+rVV10, then rev-vdW-DF2, then r²SCAN, then PBE0-D3(BJ), in VASP, 16 runs (2 to 146 atoms): 321 to 2,332 s each on 16 vCPUs (AMD EPYC, Intel Xeon).", "r²SCAN+rVV10 relaxation of the film alone, in VASP, 8 runs (144 atoms): 348 to 1,118 s each on 16 vCPUs (AMD EPYC, Intel Xeon).", "the search for sites and paths with the learned potential PET-MAD-S 1.6, 5 runs (146 atoms): 4,077 to 10,282 s each on 16 vCPUs (AMD EPYC, Intel Xeon).", "r²SCAN+rVV10 relaxation of the gas at a site, in VASP, 20 runs (146 atoms): 301 to 1,648 s each on 16 vCPUs (AMD EPYC, Intel Xeon).", "r²SCAN+rVV10 search for the saddle at a top, in VASP, 59 runs (146 atoms): 606 to 5,663 s each on 16 vCPUs (AMD EPYC, Intel Xeon).", "r²SCAN+rVV10 relaxations from both sides of the highest top, in VASP, 5 runs (146 atoms): 863 to 4,449 s each on 16 vCPUs (AMD EPYC, Intel Xeon).", "single points in r²SCAN+rVV10, in VASP, 10 runs (144 atoms): 383 to 571 s each on 16 vCPUs (AMD EPYC, Intel Xeon).", "r²SCAN+rVV10 vibrations of the gas in the held film, in VASP, 10 runs (146 atoms): 879 to 1,710 s each on 16 vCPUs (AMD EPYC, Intel Xeon)."]}